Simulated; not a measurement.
{"material": "AgCdSb", "space_group": "F-43m (216)", "method": "Plane-wave PAW DFT in our DFT code, on a perfect, fully ordered crystal, which may really be disordered, or stable only at another pressure or temperature. The main method, r²SCAN, relaxed it at 0 K within its space group, and searched its primitive cell for a lower electronic or magnetic state. Its Fermi surface is in r²SCAN, PBEsol, LAK (the meta-GGA of Lebeda, Aschebrock and Kümmel), HSE06 and r²SCAN with spin–orbit coupling, all from that structure and any moments, with no further search. Spin–orbit coupling is left out unless it's named. The interpolated bands were cut into sheets at a row of energies, for a thermal mean at 295 K, and Chambers's formula was summed over the electrons' semiclassical orbits on them, without magnetic breakdown. Except in any section on phonons, the scattering isn't calculated. Every state is assumed to have either the same mean free path λ or the same relaxation time, whose size then cancels from the weak-field Hall coefficient.", "definitions": "The Hall tensor R is that of E = (R B) × J, and is negative for electrons. Its mean is a third of its trace. The Hall density is 1/|eR|, from that mean, and counts the carriers only for a single round pocket. ρλ is the resistivity times an equal path, and its mean is that of the mean conductivity. The Hall mobility is the size of the mean R over the mean resistivity, so in an anisotropic metal it mixes directions. It's left out where the anisotropy is extreme, or puts it above the mobility for every choice of axes. The ballistic conductance is per area of the named plane. x lies along a, y in the plane of a and b, and z at right angles to both.", "tests": "Our tests, as shares of a Hall tensor's largest component (or of 0.5e-10 m³/C, if that is more), for assumed scattering: in the main method, finer meshes and sheets moved about 4,000 metals' tensors at 0 K by a median 0.3%, about one in 100 by over 10%, and the worst by 56%. Our own sum over the triangles stands in for the orbits where the usual sheets failed, where ρλ differs over tenfold between directions, or where the tensors at 0 and 295 K lie very far apart. In PBEsol, VASP with BoltzTraP2 repeated 131 cells of up to 8 atoms within a median 2.5% for equal paths and 5% for equal times, though a tenth were over about 20% off, and the worst 73%. The finer settings moved the mean transverse magnetoresistance at 100 T nm by a median 0.3% of itself and up to 20%, where it's over 0.001%. HSE06's k-mesh is twice as coarse as the others', and neither it nor the phonons' meshes were tested.", "lab_check": "Our Hall coefficients missed their lab check, which was fixed beforehand for equal paths. In 15 nonmagnetic compounds at room temperature, two of them silicides and none an aluminide, the main method's differed from the measured ones by a median 59%, with one sign wrong, and 5 of 14 elements' signs were wrong too. For equal times the compounds' differed by 57%, with no sign wrong. With the phonons' own scattering they differed by 39%, with no sign wrong, in the 14 that gave a value. Most of the measurements are of films or were read off figures, and three doubtful ones were left out. Other studies of three of our worst misses, which we looked for only afterwards, differ from those used by up to tenfold and lie nearer to ours, so these figures may overstate our errors up to twofold.", "doubts": ["Dispersion may matter to its structure, and was left out, so any weakly bound layers or chains may lie too far apart.", "Some of these results are doubtful; see the notes after them."], "with_the_phonons'_scattering": {"method": "The linearised Boltzmann equation was solved at 295 K, at each functional's own 0 K lattice and without spin–orbit coupling, with harmonic phonons and their couplings from density-functional perturbation theory. It leaves out thermal expansion, anharmonicity, defects and all other scattering. The mean free path is ρλ over the resistivity, averaged over three axes.", "doubts": ["Some of these results are doubtful; see the notes after them."], "by_method": {"r²SCAN": {"Hall_coefficient_1e-10_m3_C": 0.576, "resistivity_uohm_cm": 42.1, "mean_free_path_nm": 4.35, "Hall_mobility_cm2_V_s": 1.4, "cell_lengths_A": [6.617, 6.617, 6.617]}, "PBEsol": {"Hall_coefficient_1e-10_m3_C": 0.291, "resistivity_uohm_cm": 25.0, "mean_free_path_nm": 6.36, "Hall_mobility_cm2_V_s": 1.2, "cell_lengths_A": [6.55, 6.55, 6.55]}, "RPBE": {"Hall_coefficient_1e-10_m3_C": 0.203, "resistivity_uohm_cm": 40.5, "mean_free_path_nm": 4.15, "Hall_mobility_cm2_V_s": 0.5, "cell_lengths_A": [6.773, 6.773, 6.773]}}, "the_resistivity's_lab_check": "This method missed its lab check. At room temperature the main method differed from the measured phonon-limited resistivities of 10 compounds by a factor of 1.6 on average (7 too low). Studies of one compound can differ by 70%. It differed from 16 less certain values, most of which include defects' resistance, by a factor of 1.9 on average (15 too low).", "notes_on_the_results": {"doubts": ["In PBEsol and RPBE the program puts the Hall tensor's numerical error at over 5%."]}}, "Hall_coefficient_at_295_K_for_assumed_scattering_1e-10_m3_C": {"r²SCAN": {"equal_mean_free_paths": 0.798, "equal_relaxation_times": -2.41}, "PBEsol": {"equal_mean_free_paths": 0.715, "equal_relaxation_times": -1.46}, "LAK": {"equal_mean_free_paths": 0.889, "equal_relaxation_times": -3.19}, "HSE06": {"equal_mean_free_paths": 0.855, "equal_relaxation_times": -2.62}, "r²SCAN with spin–orbit coupling": {"equal_mean_free_paths": -0.704, "equal_relaxation_times": -4.93}}, "its_mean_for_equal_paths": {"sign": "The methods disagree on its sign.", "range_across_methods_1e-10_m3_C": 1.59, "as_percent_of_their_mean_size": 200.0, "equal_times_give_the_opposite_sign_in": ["r²SCAN", "PBEsol", "LAK", "HSE06"]}, "by_band_in_r²SCAN_for_equal_paths": {"about": "The bands near the Fermi level, upwards in energy, but for those with next to no part. Two that a screw axis sticks together on a face of the zone count as one.", "bands": [{"percent_of_the_conductivity": 11.7, "part_of_the_mean_Hall_coefficient_1e-10_m3_C": 1.91}, {"percent_of_the_conductivity": 44.9, "part_of_the_mean_Hall_coefficient_1e-10_m3_C": 2.96}, {"percent_of_the_conductivity": 43.4, "part_of_the_mean_Hall_coefficient_1e-10_m3_C": -4.06}]}, "magnetoresistance": {"about": "The rise of the resistivity in a field, in % and to no finer than 0.001, for equal paths. It depends only on the field times the path. A mean is over fields and currents along x, y and z. These values have no lab check.", "transverse_mean": {"r²SCAN": {"100 T nm": 1.5, "1000 T nm": 45.0}, "PBEsol": {"100 T nm": 1.8, "1000 T nm": 43.0}, "LAK": {"100 T nm": 1.5, "1000 T nm": 47.0}, "HSE06": {"100 T nm": 1.5, "1000 T nm": 46.0}, "r²SCAN with spin–orbit coupling": {"100 T nm": 1.1, "1000 T nm": 38.0}}, "longitudinal_mean": {"r²SCAN": {"100 T nm": 1.3, "1000 T nm": 19.0}, "PBEsol": {"100 T nm": 1.7, "1000 T nm": 20.0}, "LAK": {"100 T nm": 1.2, "1000 T nm": 19.0}, "HSE06": {"100 T nm": 1.3, "1000 T nm": 19.0}, "r²SCAN with spin–orbit coupling": {"100 T nm": 0.46, "1000 T nm": 9.1}}}, "Fermi_surface": {"r²SCAN": {"rho_lambda_1e-16_ohm_m2": 18.3, "mean_speed_1e5_m_s": 9.15, "ballistic_conductance_1e15_S_m2": {"(001)": 0.397, "(110)": 0.406, "(111)": 0.419}}, "PBEsol": {"rho_lambda_1e-16_ohm_m2": 16.0, "mean_speed_1e5_m_s": 9.35, "ballistic_conductance_1e15_S_m2": {"(001)": 0.455, "(110)": 0.465, "(111)": 0.482}}, "LAK": {"rho_lambda_1e-16_ohm_m2": 19.8, "mean_speed_1e5_m_s": 8.85, "ballistic_conductance_1e15_S_m2": {"(001)": 0.367, "(110)": 0.377, "(111)": 0.386}}, "HSE06": {"rho_lambda_1e-16_ohm_m2": 19.2, "mean_speed_1e5_m_s": 9.88, "ballistic_conductance_1e15_S_m2": {"(001)": 0.378, "(110)": 0.388, "(111)": 0.399}}, "r²SCAN with spin–orbit coupling": {"rho_lambda_1e-16_ohm_m2": 19.7, "mean_speed_1e5_m_s": 8.79, "ballistic_conductance_1e15_S_m2": {"(001)": 0.355, "(110)": 0.384, "(111)": 0.395}}}, "at_0_K": {"Hall_coefficient_1e-10_m3_C": {"r²SCAN": {"equal_mean_free_paths": 0.794, "equal_relaxation_times": -2.41}}, "largest_change_of_a_component_with_finer_meshes_and_sheets_in_r²SCAN": {"equal_mean_free_paths": {"1e-10_m3_C": 0.0, "percent_of_the_largest_component": 0.1}, "equal_relaxation_times": {"1e-10_m3_C": 0.005, "percent_of_the_largest_component": 0.2}}}, "copper_calculated_likewise": {"Hall_coefficient_at_295_K_1e-10_m3_C": {"with_the_phonons'_scattering": {"r²SCAN": -0.399, "PBEsol": -0.389, "RPBE": -0.477}, "equal_mean_free_paths": {"r²SCAN": -0.357, "PBEsol": -0.358, "LAK": -0.35, "HSE06": -0.375}, "equal_relaxation_times": {"r²SCAN": -0.452, "PBEsol": -0.453, "LAK": -0.444, "HSE06": -0.472}}, "transverse_magnetoresistance_at_100_T_nm_percent": {"r²SCAN": 0.027, "PBEsol": 0.027, "LAK": 0.027, "HSE06": 0.028}}, "structure_in_r²SCAN": {"conventional_cell": {"lengths_A": [6.6174, 6.6174, 6.6174], "angles_deg": [90.0, 90.0, 90.0]}, "primitive_vectors_A": [[0.0, 3.3087, 3.3087], [3.3087, 0.0, 3.3087], [3.3087, 3.3087, 0.0]], "fractional_sites": [["Ag", 0.0, 0.0, 0.0], ["Cd", 0.25, 0.25, 0.25], ["Sb", 0.75, 0.75, 0.75]]}, "notes_on_the_results": {"doubts": ["The mean Hall coefficient's sign depends on the scattering: r²SCAN's for equal paths is the opposite of that for equal times, and so may be wrong.", "In r²SCAN its bands' parts of the mean Hall coefficient for equal paths nearly cancel, so unequal scattering could change even its sign."]}, "run_times": ["r²SCAN relaxation of the crystal, with a search for lower electronic states, in our DFT code (3 atoms): 26 s on 32 vCPUs (AMD EPYC).", "r²SCAN Fermi sheets at 295 K, with their orbits in a magnetic field, in our DFT code (3 atoms): 118 s on 16 vCPUs (Intel Xeon).", "r²SCAN Fermi sheets at 0 K, with their orbits in a magnetic field, in our DFT code, 2 runs (3 atoms): 12 to 27 s each on 16 vCPUs (AMD EPYC).", "PBEsol Fermi sheets at 295 K, with their orbits in a magnetic field, in our DFT code (3 atoms): 103 s on 16 vCPUs (Intel Xeon).", "LAK Fermi sheets at 295 K, with their orbits in a magnetic field, in our DFT code (3 atoms): 85 s on 16 vCPUs (Intel Xeon).", "HSE06 Fermi sheets at 295 K, with their orbits in a magnetic field, in our DFT code (3 atoms): 99 s on 16 vCPUs (AMD EPYC).", "r²SCAN with spin–orbit coupling Fermi sheets at 295 K, with their orbits in a magnetic field, in our DFT code (3 atoms): 164 s on 16 vCPUs (Intel Xeon).", "r²SCAN phonons and their Hall coefficient, in our DFT code (3 atoms): 424 s on 32 vCPUs (AMD EPYC).", "PBEsol relaxation of the crystal, with a search for lower electronic states, in our DFT code (3 atoms): 15 s on 32 vCPUs (AMD EPYC).", "PBEsol phonons and their Hall coefficient, in our DFT code (3 atoms): 276 s on 32 vCPUs (AMD EPYC).", "RPBE relaxation of the crystal, with a search for lower electronic states, in our DFT code (3 atoms): 17 s on 32 vCPUs (AMD EPYC).", "RPBE phonons and their Hall coefficient, in our DFT code (3 atoms): 368 s on 32 vCPUs (AMD EPYC)."]}